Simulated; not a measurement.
{"formula": "ScZr2Zn9", "space_group": "R-3m", "property": "magnetic ground state among collinear orders", "method": {"name": "r²SCAN", "program": "dft", "known_error": "On metals with no moment on V to Ni or in an f shell in our tests, it told rightly whether a magnet has a net moment or is an antiferromagnet in 4 of 7, gave moments to 7 of 18 that have no magnetic order, and made weak magnets' moments several times too large. Its competing phases and elements may have used any of our builds. Put on one zero, their energies agreed within 0.13 meV per atom in nine of ten, but about one magnetic run in fifty ended in another state."}, "notes": ["The moments are spins alone, and a site's is that within a sphere whose radius is about 0.4 of its atom's shortest bond.", "r²SCAN can give a metal moments that are too large, or that the real one lacks, and can choose the wrong order."], "caution": "Some of these results are doubtful; see the notes after them.", "structure": {"cell": {"a": 5.192, "c": 24.784}, "sites": [["Sc", "3a", 0, 0, 0], ["Zr", "6c", 0, 0, 0.144], ["Zn", "3b", 0, 0, 0.5], ["Zn", "6c", 0, 0, 0.3349], ["Zn", "18h", 0.1635, 0.8365, 0.2495]], "relaxed_in": "r²SCAN", "starting_structure": "a calculated one from the Alexandria database"}, "values": {"magnetic_order": "ferromagnetic", "kind_of_order_is_decided_in_this_method": true, "net_moment_μB_per_formula_unit": 2.19, "magnetisation_T": 0.13, "site_moments_μB": {"Sc": 0.16, "Zr": 0.57}, "spin_polarisation_at_fermi_level_percent": -18, "list_of_orders": [{"order": "parallel spins", "energy_meV_per_magnetic_atom": 0}, {"order": "spins opposed in none of the Zr–Zr pairs at 3.20 Å and half at 7.14 Å", "energy_meV_per_magnetic_atom": 5.4}, {"order": "spins opposed in none of the Zr–Zr pairs at 3.20 Å and all at 7.14 Å", "energy_meV_per_magnetic_atom": 21}, {"order": "spins opposed in 1/3 of the Zr–Zr pairs at 3.20 Å and none at 7.14 Å (0.5 μB on Zr)", "energy_meV_per_magnetic_atom": 25}]}, "ground_state": {"method": "r²SCAN", "program": "dft", "energy_above_hull_meV_per_atom": 11}, "notes_on_the_results": {"notes": ["By their coarse meshes of k-points, the list's energies can be several meV off.", "The polarisation is averaged over about 0.1 eV, and is negative since it favours the minority spin.", "This is the lowest state found from ten collinear starts. The list's distances and energies, per Zr, are from rougher runs with fewer k-points, on the structure relaxed from parallel spins. With the two compared states relaxed and with the full k-points, the best other state of short period (spins opposed in none of the pairs at 3.20 Å and all at 7.14 Å) lies 17.2 meV per Zr higher. An order that turns over less often, as with two layers up and two down, or unevenly, as with one spin in four, lies closer to parallel spins, at +6.7 meV per Zr with the full k-points, but isn't counted as the best other state. The list leaves out further states, from +26 up."]}}